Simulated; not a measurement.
{"formula": "FrAcS2", "space_group": "R-3m", "property": "band gap under pressure", "method": {"name": "r²SCAN+rVV10, from cells of slightly less and more volume with the shape and atoms relaxed, at 0 K", "program": "dft", "known_error": "In our tests of r²SCAN on nine mostly stiff crystals without moments, the gap's dE/d ln V was on average 1.0 eV from the measured one and its dE/dP 7 meV per GPa, though a soft crystal's error per GPa can be many times that."}, "notes": ["The slopes leave out spin–orbit coupling, which can change them.", "The remaining notes are on the crystal's structure and ground state.", "Nearly all the compounds of Fr from which the hull is built are copies of like elements' compounds, so a missing competing phase is likelier than usual.", "The gap in r²SCAN+rVV10 is typically 20 to 30% too narrow, by our tests."], "structure": {"cell": {"a": 4.462, "c": 24.674}, "sites": [["Fr", "3a", 0, 0, 0], ["Ac", "3b", 0, 0, 0.5], ["S", "6c", 0, 0, 0.23]], "relaxed_in": "r²SCAN+rVV10", "starting_structure": "a guess, made by putting other elements into another crystal's structure, with its cell estimated from like compounds, by learned potentials and a fit to DFT's volumes"}, "values": {"gap_slope_with_pressure_meV_per_GPa": -34.1, "gap_slope_with_log_volume_eV": 1.32, "least_direct_gap_slope_with_log_volume_eV": 1.85, "hydrostatic_bulk_modulus_GPa": 38.5}, "ground_state": {"method": "r²SCAN+rVV10", "program": "dft", "energy_above_hull_meV_per_atom": 0, "band_gap_eV": 2.91, "band_gap_with_spin_orbit_eV": 2.83, "magnetic_order": "none"}, "notes_on_the_results": {"notes": ["With 2% less and more volume (steps of 0.02 in ln V), and the shape and atoms relaxed, the pressure changes by +0.81 and −0.73 GPa, which is a bulk modulus of 38.5 GPa. Each 1% of volume changes a by 0.32% and c by 0.37%.", "The r²SCAN+rVV10 gap changes by −28 meV when squeezed and by +25 meV when stretched, so dE/d ln V is 1.32 eV and dE/dP is −34.1 meV per GPa.", "The least direct gap changes by −39 meV when squeezed and by +35 meV when stretched, so its dE/d ln V is 1.85 eV and its dE/dP is −48.0 meV per GPa."]}, "run_times": {"this_property": ["r²SCAN+rVV10 relaxation in a fixed cell, 5 runs (4 atoms, 338 k-points): from 23 s (1 step) to 82 s (3 steps) on 4 vCPUs (Intel Xeon), summing to 4.0 min.", "r²SCAN+rVV10 single point with band energies, 3 runs (4 atoms, 64 k-points, bands at 42 k-points): 21 to 25 s each on 4 vCPUs (Intel Xeon), summing to 70 s.", "Together these used 21 vCPU-minutes."]}}